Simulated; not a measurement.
{"material": "amorphous Si₈₂Zr₁₈ oxynitride with 82% N", "family": "silicate glasses and oxynitrides", "design": {"base": "Si", "second": "Zr", "second_percent": 18, "third": null, "third_percent": 0, "fourth": null, "fourth_percent": 0, "nitrogen": 82}, "nominal_atomic_percent": {"N": 48.09, "O": 10.56, "Si": 33.91, "Zr": 7.44}, "method": "One cell of this glass, which learned potentials quenched from the melt and DFT then relaxed. One cell's values scatter about the glass's. Springs kept the hot anions from pairing. So fast a quench leaves more disorder than a real glass has, and the composition may really crystallise or unmix. VASP then calculated the cells in r²SCAN+rVV10 at one k-point, without spin. A cell counts as relaxed if no force is over 0.15 eV/Å. A learned potential proposes how the ions follow a strain or a field, and directions in which it slides are pinned. That can leave one cell's modulus a fifth too high. The moduli are Voigt's averages, an upper bound. Neighbours are counted within 1.32 times the cation's usual distance to its three nearest anions, and their means are over the cations. The mean bond length averages each kind of bond's median. The formation energy is from the elements' crystals and molecules, whose runs had their own cutoff and k-meshes, with no correction. The electrons' responses are plain r²SCAN's. The spectrum is of independent electrons on a finer mesh, with the empty bands raised by HSE06's shift. Tauc's line is fitted where α is 30,000 to 200,000 per cm, and no gap is given where it ends well below the cells' lowest transitions. The index is at 633 nm, from ε∞ in a finite field, with that spectrum's dispersion.", "check_against_measurements": {"summary": "Against measurements on dense films and bulk glasses of oxides and oxynitrides, this method's mean error, and its root-mean-square error in a change, were: density 1% low and 5% (45 cases); Young's modulus 18% low and 21% (29 cases); index 1% high and 3% (34 cases); dielectric constant κ 3% low and 37% (76 cases); Tauc gap 13% low and 23% (31 cases, and 1 with no value). Over amorphous materials of all sorts, they were 1% high and 2% for 50 bond lengths, and 1% high and 13% for 53 coordination numbers. No formation energy or thermal conductivity was compared.", "properties": {"density": {"bar": "met", "least_change_taken_as_resolved": "12%"}, "Young's modulus": {"bar": "missed, with an error in a change of 21% (23% among films), against a bar of 11% and 64% for predicting no change", "least_change_taken_as_resolved": "26%"}, "refractive index": {"bar": "missed, with an error in a change of 4.1% among films, against a bar of 3.5% and 19% for predicting no change", "least_change_taken_as_resolved": "7%"}, "dielectric constant κ": {"bar": "missed, with an error in a change of 37% (45% among films), against a bar of 15% and 90% for predicting no change", "least_change_taken_as_resolved": "45%"}, "Tauc gap": {"bar": "missed, with an error in a change of 23%, against a bar of 9% and 39% for predicting no change", "least_change_taken_as_resolved": "26%"}, "mean bond length": {"bar": "missed, with an error in a change of 2.7% among films, against a bar of 2% and 22% for predicting no change", "least_change_taken_as_resolved": "4%"}, "mean coordination number": {"bar": "missed, with an error in a change of 13% (15% among films), against a bar of 10% and 69% for predicting no change", "least_change_taken_as_resolved": "17%"}}}, "atoms_in_the_cell": {"N": 48, "O": 10, "Si": 34, "Zr": 7}, "density_g_per_cm3": 3.434, "youngs_modulus_gpa": 211.763, "mean_coordination": 4.293, "mean_bond_length_angstrom": 1.833, "formation_energy_ev_per_atom": -1.462, "static_dielectric_constant": 9.857, "refractive_index": 2.1, "tauc_gap_ev": 3.434, "bulk_modulus_gpa": 141.085, "shear_modulus_gpa": 84.716, "electronic_dielectric_constant": 4.239, "hse06_gap_between_levels_at_gamma_ev": 3.881, "failures": [], "structure_from_the_learned_potential": {"cubic_cell_side_angstrom": 10.555, "positions_angstrom": {"N": [[4.578, 7.402, 4.843], [3.522, 6.76, 8.659], [4.84, 10.063, 5.166], [3.827, 3.626, 8.534], [7.99, 8.917, 8.766], [1.462, 10.002, 0.987], [2.354, 7.167, 2.391], [4.291, 1.88, 6.599], [8.738, 6.32, 8.299], [2.359, 0.59, 5.129], [7.088, 4.203, 9.886], [9.633, 6.907, 5.143], [7.004, 5.769, 5.28], [6.259, 2.272, 1.356], [9.231, 2.162, 6.051], [8.168, 1.4, 10.034], [8.526, 1.588, 3.102], [7.582, 0.342, 7.514], [3.008, 9.285, 3.33], [9.996, 5.027, 0.253], [6.856, 9.526, 1.48], [2.752, 8.499, 6.535], [1.457, 4.204, 2.196], [2.422, 3.162, 4.747], [4.278, 0.141, 1.101], [0.236, 2.011, 3.843], [0.246, 9.09, 3.335], [1.536, 2.332, 7.334], [5.154, 7.881, 2.139], [4.64, 1.511, 3.673], [6.709, 2.978, 7.37], [10.386, 4.56, 6.72], [1.324, 5.625, 4.467], [6.372, 6.694, 9.516], [3.593, 2.565, 1.027], [2.241, 1.187, 9.803], [8.01, 7.969, 3.482], [7.502, 6.332, 1.414], [7.773, 8.429, 6.138], [5.191, 5.49, 7.0], [1.488, 4.009, 9.707], [10.191, 0.218, 9.328], [6.85, 1.426, 5.076], [10.526, 2.301, 0.772], [10.244, 6.549, 2.432], [4.285, 4.902, 4.259], [5.409, 8.595, 7.488], [5.539, 1.766, 9.463]], "O": [[4.782, 8.732, 10.076], [0.848, 7.016, 7.929], [9.41, 4.214, 4.242], [9.189, 7.571, 0.056], [2.631, 5.158, 6.636], [1.884, 9.027, 9.052], [10.555, 9.582, 6.665], [1.987, 1.396, 2.456], [5.173, 5.027, 1.168], [9.835, 2.925, 8.617]], "Si": [[1.266, 5.867, 2.771], [6.459, 5.459, 0.295], [8.451, 0.032, 8.991], [3.755, 5.21, 7.821], [10.316, 5.251, 5.174], [4.403, 8.658, 6.05], [5.191, 9.249, 0.998], [3.88, 7.721, 3.251], [8.023, 7.365, 9.46], [7.621, 1.757, 6.53], [2.747, 4.805, 5.042], [0.65, 3.883, 0.652], [9.805, 1.836, 9.892], [6.922, 7.881, 2.152], [9.722, 7.751, 3.525], [1.586, 2.811, 3.312], [9.289, 2.551, 4.332], [2.696, 0.99, 0.971], [9.233, 6.254, 1.09], [4.893, 1.625, 0.462], [1.245, 10.297, 9.792], [5.016, 7.638, 8.915], [2.289, 7.832, 8.028], [7.811, 7.176, 5.015], [1.679, 8.834, 2.287], [6.984, 9.284, 7.33], [5.308, 5.855, 5.287], [2.624, 2.005, 6.036], [2.32, 2.748, 8.927], [5.239, 1.205, 5.321], [3.64, 0.134, 4.043], [5.113, 2.566, 7.978], [6.927, 2.555, 10.247], [10.441, 2.881, 7.052]], "Zr": [[7.063, 4.997, 7.702], [10.315, 0.815, 2.303], [6.721, 0.778, 2.863], [4.658, 3.573, 2.442], [0.062, 5.271, 8.733], [1.359, 9.457, 5.301], [9.541, 7.969, 7.116]]}}, "structure_relaxed_by_dft": {"cubic_cell_side_angstrom": 10.547, "positions_angstrom": {"N": [[4.587, 7.399, 4.833], [3.521, 6.759, 8.651], [4.831, 10.06, 5.161], [3.838, 3.624, 8.531], [7.972, 8.916, 8.768], [1.465, 9.993, 0.976], [2.356, 7.157, 2.393], [4.299, 1.884, 6.594], [8.74, 6.324, 8.307], [2.35, 0.593, 5.137], [7.088, 4.203, 9.877], [9.615, 6.898, 5.131], [6.997, 5.762, 5.256], [6.249, 2.291, 1.36], [9.232, 2.142, 6.048], [8.165, 1.404, 10.024], [8.524, 1.533, 3.101], [7.568, 0.346, 7.51], [3.002, 9.277, 3.329], [9.993, 5.016, 0.262], [6.856, 9.538, 1.468], [2.744, 8.483, 6.516], [1.474, 4.196, 2.198], [2.418, 3.156, 4.757], [4.274, 0.147, 1.119], [0.218, 2.033, 3.817], [0.246, 9.091, 3.315], [1.541, 2.338, 7.336], [5.159, 7.888, 2.138], [4.637, 1.511, 3.666], [6.718, 2.989, 7.377], [10.364, 4.549, 6.711], [1.309, 5.612, 4.466], [6.363, 6.687, 9.501], [3.57, 2.555, 1.025], [2.234, 1.184, 9.796], [8.006, 7.978, 3.466], [7.492, 6.33, 1.404], [7.768, 8.428, 6.124], [5.196, 5.483, 6.987], [1.501, 4.016, 9.71], [10.182, 0.215, 9.325], [6.848, 1.462, 5.067], [10.53, 2.294, 0.779], [10.242, 6.543, 2.433], [4.273, 4.901, 4.24], [5.402, 8.587, 7.48], [5.539, 1.766, 9.465]], "O": [[4.786, 8.744, 10.064], [0.848, 6.99, 7.922], [9.363, 4.205, 4.238], [9.183, 7.573, 0.074], [2.64, 5.149, 6.631], [1.882, 9.012, 9.037], [0.015, 9.56, 6.689], [1.982, 1.369, 2.47], [5.159, 5.029, 1.156], [9.844, 2.926, 8.618]], "Si": [[1.268, 5.857, 2.767], [6.451, 5.459, 0.29], [8.445, 0.034, 8.983], [3.763, 5.207, 7.82], [10.289, 5.238, 5.16], [4.4, 8.648, 6.041], [5.191, 9.256, 0.996], [3.884, 7.712, 3.247], [8.018, 7.367, 9.462], [7.615, 1.763, 6.533], [2.738, 4.803, 5.036], [0.66, 3.875, 0.658], [9.804, 1.831, 9.892], [6.925, 7.886, 2.136], [9.714, 7.751, 3.514], [1.588, 2.804, 3.318], [9.259, 2.537, 4.329], [2.681, 0.973, 0.973], [9.227, 6.239, 1.095], [4.885, 1.629, 0.47], [1.246, 10.288, 9.771], [5.009, 7.643, 8.907], [2.283, 7.817, 8.013], [7.791, 7.181, 4.999], [1.677, 8.821, 2.282], [6.978, 9.278, 7.32], [5.304, 5.846, 5.275], [2.63, 2.004, 6.045], [2.329, 2.748, 8.933], [5.241, 1.211, 5.313], [3.624, 0.143, 4.038], [5.119, 2.559, 7.975], [6.924, 2.554, 10.244], [10.435, 2.871, 7.044]], "Zr": [[7.062, 5.005, 7.71], [10.315, 0.796, 2.301], [6.698, 0.784, 2.861], [4.625, 3.587, 2.424], [0.061, 5.235, 8.73], [1.345, 9.458, 5.304], [9.541, 7.931, 7.101]]}}, "run_times": ["melt and quench on the learned potential PET-MAD-S 1.6 (with VASP's single points, to correct its pressure), 6 runs (97 to 104 atoms): 6,626 to 8,564 s each on 4 vCPUs (AMD EPYC).", "r²SCAN+rVV10 relaxation in VASP, 6 runs (97 to 104 atoms): 256 to 514 s each on 16 vCPUs (AMD EPYC, Intel Xeon).", "r²SCAN response to a field in VASP, 4 runs (97 to 104 atoms): 953 to 1,947 s each on 16 vCPUs (AMD EPYC).", "r²SCAN+rVV10 force constants in VASP, 4 runs (97 to 104 atoms): 361 to 1,047 s each on 16 vCPUs (AMD EPYC, Intel Xeon).", "r²SCAN+rVV10 elastic constants in VASP, 6 runs (97 to 104 atoms): 474 to 1,023 s each on 16 vCPUs (AMD EPYC, Intel Xeon).", "HSE06 levels in VASP, 4 runs (97 to 104 atoms): 101 to 198 s each on 16 vCPUs (AMD EPYC, Intel Xeon).", "r²SCAN optical spectrum in VASP, 4 runs (97 to 104 atoms): 462 to 660 s each on 16 vCPUs (AMD EPYC, Intel Xeon)."]}